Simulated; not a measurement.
{"formula": "Pb3Bi2S6", "space_group": "Cmcm", "property": "the elastic constants, and the bulk, shear and Young's moduli", "method": {"name": "small strains, starting from the crystal as relaxed in RPBE", "program": "our DFT code", "run_in": "RPBE", "as_run": ["Our DFT code strained the relaxed crystal, in RPBE."], "in_general": "The cell is strained slightly along each independent direction, its atoms are relaxed, and the elastic constants are read from the stresses, in the ground state's own method and magnetic order. The moduli are Hill's means for a dense polycrystal at 0 K. They say how a perfect crystal gives at first, and nothing of when it yields or breaks. Our DFT code, VASP or ABINIT gives the forces and stresses, and our own scripts fit the constants to them. Outside our DFT code they also relax the atoms, and they correct VASP's stress for its cutoff.", "caveats": ["The real crystal has Pb and Bi mixed almost equally on two sites. This is an ordered model of it, with Bi on the one that it seems to prefer."]}, "notes": ["Our DFT code strained the relaxed crystal, in RPBE."], "caution": "Some of these results are doubtful; see the notes after them.", "structure": {"cell": {"a": 4.187, "b": 13.942, "c": 21.21}, "sites": [["Pb", "4c", 0, 0.1991, 0.25], ["Bi", "8f", 0, 0.0853, 0.6306], ["Pb", "8f", 0, 0.3597, 0.5498], ["S", "4a", 0, 0, 0], ["S", "4c", 0, 0.8352, 0.25], ["S", "8f", 0, 0.2705, 0.1062], ["S", "8f", 0, 0.4599, 0.6618]], "relaxed_in": "RPBE", "starting_structure": "a guess, made by exchanging Pb and Bi on two sites of an entry of the Crystallography Open Database"}, "values": {"bulk_modulus_in_GPa": null, "shear_modulus_in_GPa": null, "Young's_modulus_in_GPa": null}, "notes_on_the_results": {"notes": ["Stiffness: a strain of about 1% moves atoms by up to 0.34 Å, too far for the stresses to be taken as linear in it, so there are no reliable elastic constants. The crystal is very soft along that motion, or unstable. Atoms of the site S3 move furthest, one of them roughly along [01−1], under the strain ε₁ = −1%, ε₄ = −1.5% (x along a and y in the plane of a and b).", "A linear fit to the stresses all the same gives, in GPa, C₁₁ = 69.2, C₁₂ = 15.0, C₁₃ = 12.5, C₂₂ = 39.8, C₂₃ = 11.8, C₃₃ = 58.3, C₄₄ = −17.8, C₅₅ = 13.2, C₆₆ = 16.2 (atoms relaxed under strains of about 1%, x along a and y in the plane of a and b). By those the crystal would be mechanically unstable. These numbers may be far off, and don't count as results."]}, "run_times": {"this_calculation": ["Our DFT code, RPBE relaxation in a fixed cell for the elastic constants, 6 runs (22 atoms, 80 k-points): from 48 s (8 steps) to 2.4 min (7 steps) on 16 vCPUs, summing to 8.6 min."]}}